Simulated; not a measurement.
{"formula": "MgCoCl4·8H2O", "space_group": "P-1", "property": "refractive index and optical absorption", "method": {"name": "r²SCAN+U+rVV10 by independent particles, moved to HSE06's gap, without excitons, local fields, phonons or spin–orbit coupling", "program": "dft", "known_error": "We have no test on magnets, and in our tests on 54 other crystals with direct gaps over 1.2 eV, it missed the refractive index measured below the gap by 3% on average."}, "notes": ["In a magnet one shift for all transitions is crude, and those within an ion's own shell, which colour many such crystals, are missing.", "The onsets share the error of HSE06's gap. In our tests on 44 magnetic insulators of 3d metals, HSE06 missed the measured gap, mostly an edge of absorption, by 0.7 eV on average, and was usually too wide.", "The remaining notes are on the crystal's structure and ground state.", "In our tests on oxides, the gap in r²SCAN with a U missed measured ones by 0.5 eV on average, and was about as often too wide as too narrow.", "r²SCAN+U+rVV10 can choose the wrong magnetic order, or give one to a crystal that really has none."], "structure": {"cell": {"a": 5.975, "b": 6.265, "c": 8.345, "alpha": 80.91, "beta": 89.91, "gamma": 82.74}, "sites": [["Mg", "1a", 0, 0, 0], ["Co", "1h", 0.5, 0.5, 0.5], ["O", "2i", 0.0989, 0.6793, 0.0967], ["O", "2i", 0.1719, 0.9416, 0.7947], ["O", "2i", 0.2425, 0.7442, 0.4354], ["O", "2i", 0.2904, 0.0951, 0.0883], ["H", "2i", -0.0145, 0.5963, 0.1506], ["H", "2i", 0.0946, 0.7312, 0.4839], ["H", "2i", 0.2386, 0.6375, 0.1598], ["H", "2i", 0.2463, 0.7958, 0.7855], ["H", "2i", 0.2232, 0.0438, 0.707], ["H", "2i", 0.2685, 0.8954, 0.4331], ["H", "2i", 0.2829, 0.1612, 0.1866], ["H", "2i", 0.3708, 0.1869, 0.0093], ["Cl", "2i", 0.2482, 0.2373, 0.4401], ["Cl", "2i", 0.378, 0.4591, 0.7834]], "relaxed_in": "r²SCAN+U+rVV10 (U = 2.3 eV on Co)", "starting_structure": "a measured one from the Crystallography Open Database"}, "values": {"refractive_index_at_long_wavelengths": 1.59, "electronic_permittivity": 2.53, "refractive_index_at_589_nm": 1.61, "refractive_index_at_589_nm_by_polarisation": {"at 42° from a": 1.58, "at 32° from b": 1.6, "at 49° from a": 1.63}, "birefringence_at_long_wavelengths": 0.051, "birefringence_at_589_nm": 0.053, "abbe_number": 54, "onset_of_direct_absorption_at_1_per_μm_eV": 5.58, "onset_above_band_gap_eV": 0.72, "onset_of_direct_absorption_at_10_per_μm_eV": 6.54, "direct_absorption_at_589_nm_per_μm": 0, "efficiency_of_an_ideal_solar_cell_0.5_μm_thick_by_direct_absorption_percent": 0.0}, "ground_state": {"method": "r²SCAN+U+rVV10", "program": "dft", "energy_above_hull_meV_per_atom": 0, "magnetic_order": "antiferromagnetic"}, "notes_on_the_results": {"notes": ["Every transition is moved up by 1.12 eV, which makes the least direct gap 4.87 eV, as in HSE06. That is also its band gap.", "The transition across r²SCAN+U+rVV10's least direct gap is forbidden or nearly so: its Kane energy 2|p|²/m is under 0.01 eV. No transition at that point up to 3.0 eV higher has a mean Kane energy of 1 eV.", "Direct absorption that is under 1 per μm, but can still matter in a thick piece, begins at the least direct gap of 4.87 eV.", "Some polarisation reaches 1 per μm at 5.47 eV, and at 5.68 eV all of them do, a spread of 0.21 eV. The first polarisation lies at 26° from c and the last at 47° from a, 61° apart. In between, the strongest absorption falls back to 0.91 per μm, at 5.52 eV.", "Up to 12 eV, the mean ε₂, smoothed by 0.1 eV, has peaks of 0.22 at 5.9 eV, 0.68 at 6.6 eV and 3.3 at 10.5 eV.", "The remaining notes are on the crystal's structure and ground state.", "Its volume ends 6% smaller than in the measured structure from which it began. The calculation leaves out thermal and zero-point expansion."]}, "run_times": {"this_property": ["HSE06 single point with band energies (60 atoms, 8 k-points, bands at 5 k-points, spin-polarised): 78 s on 16 vCPUs (Intel Xeon).", "r²SCAN+U+rVV10 single point with independent-particle optics (60 atoms, 75 k-points, 276 bands, k·p interpolation between the k-points, spin-polarised): 5.4 min on 16 vCPUs (Intel Xeon).", "r²SCAN+U+rVV10 single point with independent-particle optics (60 atoms, 75 k-points, 1 k-point for the optics, 102 empty bands, spin-polarised): 6.4 min on 16 vCPUs (Intel Xeon).", "Together these used 3.5 vCPU-hours."]}}